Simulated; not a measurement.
{"formula": "C12H16OSe2", "space_group": "P-1", "property": "refractive index and optical absorption", "method": {"name": "r²SCAN+rVV10 by independent particles, moved to HSE06's gap, without excitons, local fields, phonons or spin–orbit coupling", "program": "dft", "known_error": "In our tests on three crystals of molecules or rare-gas atoms the refractive index was 6 to 9% too high, partly because their relaxed cells are denser than the measured ones."}, "notes": ["Local fields, which are strong in a molecule or a molecular ion, would lower the index most along its bonds, and can halve the birefringence, though they hardly changed a carbonate's.", "The onsets rest on HSE06's gap, which is too narrow in such crystals, and leave out excitons, which lower a real edge and so take back much of that error, or reverse it. In our two tests, that gap lay 0.3 and 0.4 eV above the measured edge of absorption.", "Coordinates of k are in the reciprocal axes of the conventional cell.", "The remaining notes are on the crystal's structure and ground state.", "In a crystal of molecules, the gap in r²SCAN+rVV10 was typically 35 to 45% narrower than by G₀W₀ in our tests."], "values": {"refractive_index_at_long_wavelengths": 1.83, "electronic_permittivity": 3.36, "refractive_index_at_589_nm": 1.88, "refractive_index_at_589_nm_by_polarisation": {"at 35° from c": 1.76, "at 55° from b": 1.86, "at 42° from a": 2.01}, "birefringence_at_long_wavelengths": 0.225, "birefringence_at_589_nm": 0.257, "abbe_number": 25, "onset_of_direct_absorption_at_1_per_μm_eV": 4.19, "onset_above_band_gap_eV": 0.32, "onset_of_direct_absorption_at_10_per_μm_eV": 4.79, "direct_absorption_at_589_nm_per_μm": 0, "efficiency_of_an_ideal_solar_cell_0.5_μm_thick_by_direct_absorption_percent": 0.0}, "structure": {"cell": {"a": 7.84, "b": 7.897, "c": 9.859, "alpha": 107.34, "beta": 92.03, "gamma": 90.66}, "sites": [["C", "2i", 0.0134, 0.4446, 0.3139], ["C", "2i", 0.0144, 0.1443, 0.8935], ["C", "2i", 0.0888, 0.8982, 0.6121], ["C", "2i", 0.1564, 0.1823, 0.8101], ["C", "2i", 0.1867, 0.3684, 0.3251], ["C", "2i", 0.1899, 0.0664, 0.6749], ["C", "2i", 0.2577, 0.3358, 0.8651], ["C", "2i", 0.3212, 0.11, 0.5985], ["C", "2i", 0.3561, 0.9477, 0.1112], ["C", "2i", 0.366, 0.1362, 0.2077], ["C", "2i", 0.3882, 0.3777, 0.7878], ["C", "2i", 0.4193, 0.2649, 0.6532], ["H", "2i", 0.0001, 0.5646, 0.4024], ["H", "2i", -0.0014, 0.479, 0.2149], ["H", "2i", 0.0002, 0.0033, 0.8811], ["H", "2i", 0.0443, 0.0876, 0.3594], ["H", "2i", 0.0301, 0.2186, 1.0055], ["H", "2i", 0.0982, 0.852, 0.4969], ["H", "2i", 0.2079, 0.3396, 0.4268], ["H", "2i", 0.2324, 0.4254, 0.9694], ["H", "2i", 0.2839, 0.4687, 0.3216], ["H", "2i", 0.3085, 0.9402, 0.004], ["H", "2i", 0.3439, 0.0208, 0.4935], ["H", "2i", 0.4096, 0.1397, 0.3156], ["H", "2i", 0.4596, 0.2134, 0.1683], ["H", "2i", 0.4648, 0.4979, 0.833], ["H", "2i", 0.482, 0.889, 0.1048], ["H", "2i", 0.481, 0.7029, 0.4094], ["O", "2i", 0.203, 0.2124, 0.2102], ["Se", "2i", 0.1853, 0.7154, 0.6926], ["Se", "2i", 0.2076, 0.7897, 0.1785]], "relaxed_in": "r²SCAN+rVV10", "starting_structure": "a measured one from the Crystallography Open Database"}, "ground_state": {"method": "r²SCAN+rVV10", "program": "dft", "energy_above_hull_meV_per_atom": 160, "magnetic_order": "none"}, "notes_on_the_results": {"notes": ["Every transition is moved up by 0.82 eV, which makes the least direct gap 3.91 eV, as in HSE06. The band gap in HSE06 is 3.87 eV, and without phonons nothing is absorbed between the two.", "The transition across r²SCAN+rVV10's least direct gap, at a point near k = (0.2, 0.47, 0.09), is weak: its Kane energy 2|p|²/m is 0.02 eV, as a mean over polarisations. The first transition at that point whose mean Kane energy is 1 eV or more lies 1.05 eV higher.", "Some polarisation reaches 1 per μm at 3.93 eV, and at 4.30 eV all of them do, a spread of 0.37 eV. The first polarisation lies at 46° from a and the last nearly perpendicular to the ab plane, 68° apart. In between, the strongest absorption falls back to 0.89 per μm, at 4.10 eV.", "Up to 11 eV, the mean ε₂, smoothed by 0.1 eV, has peaks of 3.5 at 5.6 eV and 3.6 at 7.8 eV."]}, "run_times": {"this_property": ["HSE06 single point with band energies (62 atoms, 12 k-points, bands at 8 k-points): 28 s on 16 vCPUs (AMD EPYC).", "r²SCAN+rVV10 single point with independent-particle optics (62 atoms, 36 k-points, 247 bands, k·p interpolation between the k-points): 51 s on 16 vCPUs (AMD EPYC).", "r²SCAN+rVV10 single point with independent-particle optics (62 atoms, 36 k-points, 1 k-point for the optics, 86 empty bands): 29 s on 16 vCPUs (AMD EPYC).", "Together these used 29 vCPU-minutes."]}}